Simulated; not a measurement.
{"formula": "Cd3ZnO4", "space_group": "Pmn2_1", "property": "effective masses", "method": {"name": "r²SCAN without spin–orbit coupling or phonons, as the bare bands' conductivity masses, averaged over each edge's carriers at 300 K", "program": "The DFT code and BoltzTraP2 26.3.1"}, "notes": ["A carrier's mass is the harmonic mean over directions.", "The distance to the next band is the least at one k-point, among the states within 0.1 eV of the edge.", "A density-of-states mass gives the effective density of states at 300 K, and can lie under the conductivity mass where a band isn't parabolic.", "The remaining notes are on the crystal's structure and ground state.", "The gap of an oxide of Zn, Cd, In or tetravalent Sn in r²SCAN is often half the real one."], "caution": "Some of these results are doubtful; see the notes after them.", "structure": {"cell": {"a": 7.053, "b": 6.117, "c": 5.569}, "sites": [["Cd", "2a", 0, 0.1582, 0], ["Cd", "4b", 0.2476, 0.3307, 0.498], ["Zn", "2a", 0, 0.8292, 0.4964], ["O", "2a", 0, 0.136, 0.6027], ["O", "2a", 0, 0.8259, 0.1432], ["O", "4b", 0.233, 0.6772, 0.6003]], "relaxed_in": "r²SCAN", "starting_structure": "a calculated one from the Alexandria database"}, "values": {"electron_mass_mₑ": 0.094, "electron_masses_by_direction_mₑ": {"along a": 0.087, "along b": 0.088, "along c": 0.11}, "electron_density_of_states_mass_mₑ": 0.082, "effective_density_of_conduction_states_at_300_K_per_cm3": 5.8e+17, "conduction_bottom_at": "Γ", "distance_to_the_next_conduction_band_eV": 4.04, "hole_mass_mₑ": 1.8, "hole_masses_by_direction_mₑ": {"along b": 1.5, "along a": 1.5, "along c": 2.6}, "hole_density_of_states_mass_mₑ": 2.5, "effective_density_of_valence_states_at_300_K_per_cm3": 9.9e+19, "valence_top_at": "Γ", "distance_to_the_next_valence_band_eV": 0.0}, "ground_state": {"method": "r²SCAN", "program": "dft", "energy_above_hull_meV_per_atom": 62, "magnetic_order": "none"}, "notes_on_the_results": {"notes": ["The gap of these bands, 0.27 eV, is well under HSE06's with spin–orbit coupling, 1.29, so a light band's mass is probably too light."], "on_the_method": {"known_error": "These bands' gap is far from HSE06's, which our tests don't cover, and a light band's mass can then be off by a factor of two or more."}}, "run_times": {"this_property": ["r²SCAN single point with band energies, 6 runs (16 atoms, 96 k-points): from 15 s (bands at 54 k-points) to 53 s (bands at 320 k-points) on 16 vCPUs (AMD EPYC), summing to 2.8 min.", "BoltzTraP2, band interpolation and Boltzmann transport (16 atoms, 5 bands, 380 irreducible k-points): 21 s on 4 vCPUs (AMD EPYC).", "Together these used 47 vCPU-minutes."]}}